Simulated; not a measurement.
{"formula": "CdInPSe", "space_group": "R3m", "property": "point defect", "of": {"defect": "N on Se's site"}, "method": {"name": "HSE06 supercell at one k-point, with the atoms held where r²SCAN+rVV10 left them after a search in PBEsol, and corrected for its size", "program": "VASP 6.6.1, with our DFT code for the band gap and the permittivities, and pydefect 0.10.1 for the correction"}, "notes": ["Charges from +1 to −1 were calculated, in a supercell of 48 atoms whose images lie 11.2 Å apart. There, at one mean-value k-point, away from Γ, VASP relaxed ten defect structures with PBEsol, and then, with r²SCAN+rVV10, the best at each charge that the defect held. A relaxation stops, often at its first step in the second functional, once it is predicted to gain under 4 meV more in the first or 8 meV in the second, and that gain is counted. One that runs out of steps may have up to 50 meV left. The size correction (after Kumagai and Oba) uses a static permittivity of 11.3 to 11.4 by axis.", "Only the nearest neighbours are listed, so longer bonds may be left out.", "A shallow level's depth isn't the hybrid's own, since the model takes its mass and permittivity from the study in r²SCAN."], "caution": "Some of these results are doubtful; see the notes after them.", "structure": {"cell": {"a": 4.211, "c": 20.953}, "sites": [["Cd", "3a", 0, 0, 0], ["In", "3a", 0, 0, 0.4903], ["P", "3a", 0, 0, 0.1207], ["Se", "3a", 0, 0, 0.6165]], "relaxed_in": "r²SCAN+rVV10", "starting_structure": "a calculated one, made by putting other elements into a structure from the Materials Project or the Crystallography Open Database and relaxing it with the learned potential PET-OMat"}, "values": {"host_band_gap_eV": 1.36, "stable_charges": [0, -1], "transition_levels": [{"charges": "0/-1", "above_valence_band_eV": 0.05, "below_conduction_band_eV": 1.31, "kind": "shallow acceptor"}]}, "ground_state": {"method": "r²SCAN+rVV10", "program": "our DFT code", "energy_above_hull_meV_per_atom": 18, "magnetic_order": "none"}, "notes_on_the_results": {"notes": ["VASP then ran HSE06 on two of the defect's structures and on the perfect cell, with the atoms held. Those are the states that were stable in r²SCAN or might become so, and the hybrid hasn't tested any other charge. The valence-band top is the perfect cell's highest level, moved by r²SCAN's step from its k-point to the true top, and the gap of 1.4 eV is HSE06's by our DFT code.", "As the Fermi level rises through the gap, the defect's charge goes from 0 to −1. (0/−1) is shallow: no deeper state of its hole was found, and a hydrogen-like model with a calculated band mass of 0.44 free-electron masses binds it by roughly 0.046 eV. No positive state was found to be stable in the gap.", "Counting from the valence-band top, the study from r²SCAN+rVV10's energies, in the same gap, has (0/−1) shallow, about 0.046 eV from the valence-band top by a hydrogen-like model.", "At a charge of −1, it has 1 In at 2.15 Å and 3 Cd at 2.21 Å, where Se had 1 In at 2.64 Å and 3 Cd at 2.65 Å.", "In HSE06 some of the charge is in a band at a charge of 0, so that state is left out.", "These further numbers aren't settled. A state at a charge of 0 isn't counted, since some of the charge is in a band. If it is counted, then by HSE06's own states, at 0 and −1, (0/−1) lies 0.16 eV above the valence-band top. The energy of so spread a hole depends on the cell. At its one k-point, the perfect crystal's highest filled level lies 0.13 eV below the valence-band top, and the hole gains up to 0.10 eV by exchange with itself.", "The remaining notes are on the crystal's structure and ground state.", "At its size, the gap in r²SCAN+rVV10 is typically 20 to 40% too narrow, by our tests, and can be under half the real one."], "on_the_method": {"known_error": "Only two deep acceptors' levels were checked, which were 0.06 and 0.13 eV deeper than measured."}}, "run_times": {"this_property": ["Our DFT code, r²SCAN single point, 2 runs (4 atoms): 6 s (108 k-points) and 8 s (392 k-points) on 4 vCPUs (AMD EPYC).", "Our DFT code, r²SCAN single point with band energies, 5 runs (4 atoms): from 7 s (242 k-points, bands at 12 k-points) to 17 s (242 k-points, bands at 150 k-points) on 4 vCPUs (AMD EPYC), summing to 50 s.", "Our DFT code, HSE06 single point with band energies (4 atoms, 196 k-points, bands at 1 k-point): 36 s on 16 vCPUs (AMD EPYC).", "Our DFT code, r²SCAN DFPT Γ-point phonons, permittivity and Born charges with their ground state (4 atoms, 242 k-points, 1,323-point k-mesh for the density and further k-points of its own for the field's response): 41 s on 16 vCPUs (AMD EPYC).", "pydefect, finite-size charge corrections, 10 runs: 2 to 3 s each on 4 vCPUs, summing to 27 s.", "Its runs, timed or not, include those on the perfect crystal, and the semilocal search for the defect's structures."]}}